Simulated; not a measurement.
{"step": "TiH(NH2)F* → Ti(NH2)F* + H*", "face": "TiN(100)", "about": "Part of a network of reactions for the thermal atomic layer deposition of TiN on itself. The slab was cut from the crystal at rev-vdW-DF2's lattice (a = 4.230 Å), and is 6.4 Å thick, with its lowest 50% of atoms held and N and Ti outermost. In rev-vdW-DF2 it had the lowest surface energy of 6 endings with the film's own formula, of 6 low-index faces that aren't polar, each in its smallest cell. In rev-vdW-DF2's tests of this slab with Cl, CO and an adatom, a finer k-mesh than the energies' moved an energy of adsorption by up to 0.03 eV (1.4%), a wider cell (where the site was the same) by 0.010 eV (0.5%), and more held layers by 0.12 eV (6.2%), where the percentages are of those energies' mean size. Its low work function can bring the program's warning of density in the vacuum, but 7.5 Å more vacuum moved the energies of NH₃, NH₂ and Br by under 0.001 eV (0.1% of their binding). Vibrations are taken on a rigid slab, so by the reduced mass the stretch of a bond to one of its N, other than H's, can be a quarter or more too low.", "method": "Plane-wave PAW DFT in our DFT code. rev-vdW-DF2 made the structures and vibrations, from starts that learned potentials proposed, and r²SCAN+rVV10, optB88-vdW and RPBE are single points on those structures. optB88-vdW is close kin to rev-vdW-DF2, so their agreement shows little, and RPBE has no dispersion, so it binds large fragments too weakly. A star marks what is adsorbed. Each fragment is alone in its cell on a clean face, where a film that grows is crowded and rough. Energies are electronic, with no zero-point energy unless they say so. The slab is Ti48N48, with its lowest 48 atoms held, in a cell of 1.07 nm² by 22.5 Å, with a dipole correction. Its k-mesh is 2×2 shifted for structures and 3×3 for energies, which are extrapolated from a Gaussian smearing of 0.2 eV. Each energy had a search for lower electronic states. rev-vdW-DF2's also tested for a magnet, and the other methods have spin only where it found one. Wavenumbers are with the slab held still, so by the reduced mass the stretch of a bond to one of its atoms is too low, by up to about half where that atom is much the lighter. Reactants and products are each at their lowest found, and apart, from runs that aren't among those timed here. Atoms count as bonded within 1.22 times the sum of their covalent radii plus 0.1 Å, and hollows of different stacking aren't told apart.", "search": "The learned potential PET-MAD began 18 scans and 40 guesses with the bonds half made, and refined the lowest, which it also tried at 24 other places. Another learned potential climbed from 32 copies of the lowest tops. DFT tried 1 of the lowest paths, and a lower one may exist. Moves between sites and conformers are taken to be faster than the step. One calculator jumped between all these structures, which is the likely cause of any warning on its trajectory's energy.", "known_errors": ["Against 15 barriers of small molecules on Ru, Rh, Ir and NiAl, derived from measurements (three are those of functionals that match molecular beams, one of them RPBE), the mean absolute error was 0.41 eV (46% of the mean size) in rev-vdW-DF2, 0.50 (55%) in r²SCAN+rVV10, 0.35 (39%) in optB88-vdW and 0.16 (18%) in RPBE. On average rev-vdW-DF2 put the 7 from the gas 0.56 eV (77%) too low, the 5 splittings on the surface 0.29 eV (31%) too low and the 3 recombinations 0.28 eV (22%) too high. In rev-vdW-DF2, 29 differences between them of over 0.2 eV (0.87 on average) were 58% off, and 86% had the right sign. So rev-vdW-DF2 missed our pass mark (0.2 eV and 25%, with differences under 50% off and 85% right in sign). RPBE met it. Trends between faces are barely tested. No measured case had a halogen, a precursor or a large ligand, or was on Mo or a silicide.", "In all 26 whole reactions that were checked against tabulated enthalpies (of metal halides, carbonyls and RuO₄), all four methods put the way from the gaseous precursor to the film too far uphill, by a mean 1.6 to 1.9 eV a molecule (47% to 57% of the mean size). Their spread doesn't show this error, and how it's shared among the steps is unknown.", "A random 162 steps were searched again on PET-MAD alone, about three times as hard and from another seed. In rev-vdW-DF2 its top was over 0.1 eV lower (about 14% of a typical barrier) in 24, and that much higher in 11. Only 10 of the lower ones were converged saddles that lead to the products, and those were at most 0.5 eV lower.", "As a test of the program alone, VASP made r²SCAN+rVV10 single points on the same structures for 1099 steps of smaller fragments without spin. Its barriers differed from our DFT code's by a mean 0.004 eV (0.6% of their mean size), and by at most 0.03."], "outcome": "The top is a saddle that was converged on DFT's forces, with a negative curvature along its mode. DFT relaxations from its two sides gave the structures before and after it. Those could stop at 0.05 eV/Å, so either may be a shelf and no true minimum.", "top_above_the_reactants_eV": {"rev-vdW-DF2": 1.17, "r²SCAN+rVV10": 1.15, "optB88-vdW": 1.15, "RPBE": 1.21, "range": "0.06 eV, 5% of their mean size (0.02 eV without RPBE)"}, "reaction_energy_eV": {"rev-vdW-DF2": 0.82, "r²SCAN+rVV10": 0.73, "optB88-vdW": 0.76, "RPBE": 0.78, "range": "0.09 eV, 12% of their mean size (0.09 eV without RPBE)", "signs": "agree"}, "rates": {"about": "By transition-state theory, at kT/h over the highest in free energy of the top and the two sides, with no tunnelling, diffusion or count of equivalent paths. Where two fragments meet, a constant is per site, and is to be multiplied by both coverages. The adsorbate's atoms vibrate harmonically on a rigid slab, with imaginary modes and those under 50 cm⁻¹ raised to that, which understates the entropy of what is loosely bound.", "°C": [200, 300, 400], "forward": {"rev-vdW-DF2_zero_point_change_to_the_top_eV": -0.08, "rev-vdW-DF2_prefactor_over_the_top_at_300_°C_per_s": "8.6e+12", "log10_rate_constant_per_s": {"rev-vdW-DF2": [1.2, 3.3, 4.8], "r²SCAN+rVV10": [1.4, 3.4, 4.9], "optB88-vdW": [1.4, 3.5, 4.9], "RPBE": [0.8, 3.0, 4.5], "range": [0.6, 0.5, 0.4], "range_without_RPBE": [0.2, 0.2, 0.1]}}, "backward": {"rev-vdW-DF2_zero_point_change_to_the_top_eV": -0.04, "rev-vdW-DF2_prefactor_over_the_top_at_300_°C_per_s": "6.7e+12", "log10_rate_constant_per_s": {"rev-vdW-DF2": [9.5, 10.1, 10.5], "r²SCAN+rVV10": [8.7, 9.4, 10.0], "optB88-vdW": [9.1, 9.8, 10.2], "RPBE": [8.6, 9.4, 9.9], "range": [0.9, 0.7, 0.6], "range_without_RPBE": [0.8, 0.7, 0.5]}}}, "in_rev-vdW-DF2": {"apart": {"TiH(NH2)F*": "Ti to 1 N and 4 Ti; F to 1 Ti; H to 1 Ti; N to 1 Ti", "Ti(NH2)F*": "Ti to 1 N and 4 Ti; F to 1 Ti; N to 1 Ti", "H*": "H to 1 Ti"}, "along_the_path": {"before": {"eV_against_the_top_on_the_structures_mesh": -1.2, "parting_Ti1–H3_Å": 1.81, "bonded": "Ti to 1 N and 4 Ti; F to 1 Ti; H to 1 Ti; N to 1 Ti"}, "top": {"eV_against_the_top_on_the_structures_mesh": 0.0, "parting_Ti1–H3_Å": 3.5, "bonded": "Ti to 1 N and 4 Ti; F to 1 Ti; H to 2 Ti; N to 1 Ti"}, "after": {"eV_against_the_top_on_the_structures_mesh": -0.36, "parting_Ti1–H3_Å": 4.73, "bonded": "Ti to 1 N and 4 Ti; F to 1 Ti; H to 1 Ti; N to 1 Ti"}}, "at_the_top": {"bonds_to_the_slab_Å": {"Ti1–N(s)": [1.86], "Ti1–Ti(s)": [2.9, 2.92, 2.92, 2.93], "F2–Ti(s)": [2.22], "H3–Ti(s)": [2.02, 2.12], "N4–Ti(s)": [2.25]}, "own_bonds_Å": {"Ti1–F2": 1.91, "Ti1–N4": 2.03, "N4–H5": 1.03, "N4–H6": 1.02}, "bader_charge_e": -0.53, "bader_charges_e": {"Ti1": 1.32, "F2": -0.76, "H3": -0.49, "N4": -1.3, "H5": 0.35, "H6": 0.34}, "work_function_eV": {"clean": 3.17, "with_it": 3.39}, "d_band_centre_of_the_bonded_atoms_when_clean_eV": 0.79, "largest_move_of_a_slab_atom_Å": 0.23, "wavenumbers_cm-1": "253i 98 130 147 152 211 283 350 430 510 566 589 633 803 939 1452 3348 3438", "structure_Å": "Ti1 0.00 0.00 1.85; F2 0.35 -1.85 2.14; H3 -3.45 0.53 1.52; N4 -0.43 1.95 2.21; H5 -1.35 2.17 2.60; H6 0.26 2.58 2.64; Ti(s) -2.25 -0.35 0.01; Ti(s) -0.45 2.19 -0.03; Ti(s) 2.15 0.46 -0.09; Ti(s) 0.40 -2.14 -0.06; N(s) -0.04 0.02 -0.01; Ti(s) -4.55 1.24 -0.02"}}, "run_times": ["a search for a fragment's poses with the learned potential PET-MAD (102 atoms): 425 s on 16 vCPUs (AMD EPYC).", "a search for a step's saddles with the learned potential PET-MAD (102 atoms): 897 s on 16 vCPUs (Intel Xeon).", "rev-vdW-DF2 search for a saddle and its ends in our DFT code, with the learned potential PET-MAD choosing the steps (102 atoms): 349 s on 16 vCPUs (AMD EPYC).", "rev-vdW-DF2 relaxation of a slab in our DFT code (96 atoms): 72 s on 16 vCPUs (Intel Xeon).", "rev-vdW-DF2 single point on a slab in our DFT code, with a search for lower electronic states, 3 runs (96 to 102 atoms): 50 to 434 s each on 16 vCPUs (AMD EPYC, Intel Xeon).", "r²SCAN+rVV10 single point on a slab in our DFT code, with a search for lower electronic states, 2 runs (96 to 102 atoms): 131 to 168 s each on 16 vCPUs (AMD EPYC).", "optB88-vdW single point on a slab in our DFT code, with a search for lower electronic states, 2 runs (96 to 102 atoms): 105 to 127 s each on 16 vCPUs (AMD EPYC, Intel Xeon).", "RPBE single point on a slab in our DFT code, with a search for lower electronic states, 2 runs (96 to 102 atoms): 47 to 98 s each on 16 vCPUs (Intel Xeon).", "searches for saddles and their ends with a learned potential, and not DFT (102 atoms): 18 s on one shared H100.", "rev-vdW-DF2 force constants of an adsorbate by finite differences in our DFT code (102 atoms): 2,637 s on 16 vCPUs (Intel Xeon)."]}